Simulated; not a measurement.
{"formula": "CsMnRhCl6", "space_group": "P312", "property": "Bader charges", "method": {"name": "r²SCAN+U+rVV10 (U = 1.7 eV on Mn), with Bader's analysis of the density", "program": "our DFT code", "known_error": "In our tests on over 100 crystals, our DFT code's and VASP's mean charges of an element differed by 0.01 e in the median, and by about 0.3 e at most, in perchlorates, where our DFT code's match a calculation with all the electrons."}, "notes": ["A Bader charge is not an oxidation state: in a salt it's usually smaller, and in an alloy it also counts how the atoms share the space.", "Our own script averages the atoms' charges, and gives any maximum of the density on a bond between two like atoms of a non-metal or metalloid to those atoms.", "The remaining notes are on the crystal's structure and ground state.", "In our tests on five chlorides and bromides, the gap in r²SCAN with a U was up to 1.5 eV too narrow.", "r²SCAN+U+rVV10 can choose the wrong magnetic order, or give one to a crystal that really has none."], "caution": "The crystal's structure or ground state is in some doubt; see the notes after the results.", "values": {"mean_charges_e": {"Cs": 0.9, "Mn": 1.45, "Rh": 1.04, "Cl": -0.56}, "mean_basin_volumes_Å3": {"Cs": 38.5, "Mn": 11.3, "Rh": 13.2, "Cl": 29.4}}, "structure": {"cell": {"a": 6.302, "c": 7.81}, "sites": [["Cs", "1a", 0, 0, 0], ["Mn", "1d", "1/3", "2/3", 0.5], ["Rh", "1f", "2/3", "1/3", 0.5], ["Cl", "6l", 0.3716, 0.0219, 0.6749]], "relaxed_in": "r²SCAN+U+rVV10 (U = 1.7 eV on Mn)", "starting_structure": "a calculated one from the Alexandria database"}, "ground_state": {"method": "r²SCAN+U+rVV10", "program": "our DFT code", "energy_above_hull_meV_per_atom": 50, "magnetic_order": "ferromagnetic", "kind_of_order_is_decided_in_this_method": false}, "notes_on_the_results": {"notes": ["The basins leave out 11% of the cell, where the density is under 0.001 electrons per bohr³.", "The remaining notes are on the crystal's structure and ground state.", "The magnetic order is undecided, since the lowest states are too close to rank with confidence."]}, "run_times": {"this_property": ["Our DFT code, r²SCAN+U+rVV10 single point with Bader charges (9 atoms, 192 k-points, spin-polarised): 24 s on 16 vCPUs (Intel Xeon)."]}}